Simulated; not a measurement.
{"formula": "Ag2Si2O5", "space_group": "Pbcn", "property": "spin–orbit splittings at the band edges", "method": {"name": "r²SCAN with spin–orbit coupling", "program": "dft", "known_error": "In our tests on 11 semiconductors with no atom heavier than tellurium, r²SCAN's split-off energies were typically 5% under the measured ones (in Carrier and Wei, arXiv:cond-mat/0403409), while its gaps are usually too narrow, and its spin splittings have had only one test against measurement (Sakano et al., arXiv:1205.3005)."}, "notes": ["The bands, and so the gap, were made self-consistent with spin–orbit coupling, with no atom moved.", "The crystal has an inversion, which with time reversal keeps every level twofold, so no band's spins are split.", "Coordinates of k are in the reciprocal axes of the conventional cell.", "The remaining notes are on the crystal's structure and ground state.", "A crystal with this formula and space group has been made, but this one began from another, predicted structure, and needn't have the same arrangement of atoms.", "r²SCAN puts Cu's and Ag's filled d levels too high, so such a compound's gap is typically 0.8 to 1.5 eV too narrow, and can close."], "structure": {"cell": {"a": 6.343, "b": 4.921, "c": 16.193}, "sites": [["Ag", "8d", 0.1172, 0.2708, 0.0385], ["Si", "8d", 0.1078, 0.265, 0.8381], ["O", "4c", 0, 0.7966, 0.25], ["O", "8d", 0.0445, 0.1962, 0.5859], ["O", "8d", 0.1749, 0.4142, 0.3432]], "relaxed_in": "r²SCAN", "starting_structure": "a calculated one from the Materials Project"}, "values": {"r²SCAN_gap_without_the_coupling_eV": 1.67, "r²SCAN_gap_with_the_coupling_eV": 1.64, "valence_top_at": "near k = (0, 0.46, 0)", "conduction_bottom_at": "Γ", "valence_spin_splitting_meV": 0, "valence_spin_splitting_coefficient_α_eV_Å": 0, "conduction_spin_splitting_meV": 0, "conduction_spin_splitting_coefficient_α_eV_Å": 0}, "ground_state": {"method": "r²SCAN", "program": "dft", "energy_above_hull_meV_per_atom": 40, "magnetic_order": "none"}, "notes_on_the_results": {"notes": ["Without the coupling, neither edge is a threefold level that lies clear of the other bands, so no split-off energy is given."]}, "run_times": {"this_property": ["r²SCAN+SOC single point with band energies (36 atoms, 24 k-points, with a search for the band edges over many further k-points): 37 s on 16 vCPUs (Intel Xeon)."]}}